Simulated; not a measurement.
{"formula": "HgCd2Se3", "space_group": "Cc", "property": "point defect", "of": {"defect": "Li on Hg's site"}, "method": {"name": "r²SCAN+rVV10 supercell at one k-point, searched from several starting structures in PBEsol, corrected for its size, and set against HSE06's band edges", "program": "VASP 6.6.1, with our DFT code for the band edges and the permittivity, and pydefect 0.10.1 for the correction", "known_error": "Twenty-four acceptors' levels were 0.26 eV from measured ones on average, and mostly too deep; formation energies were 0.5 eV off for Schottky and Frenkel pairs, nearly all in halides, and a like calculation of neutral oxygen vacancies was 0.8 eV off."}, "notes": ["Charges from +1 to −1 were calculated, in a supercell of 48 atoms whose images lie 11.4 Å apart. There, at one mean-value k-point, away from Γ, VASP relaxed eight defect structures with PBEsol, and then, with r²SCAN+rVV10, the best at each charge that the defect held. A relaxation stops, often at its first step in the second functional, once it is predicted to gain under 4 meV more in the first or 8 meV in the second, and that gain is counted. One that runs out of steps may have up to 50 meV left. The size correction (after Kumagai and Oba) uses a static permittivity of 12.6 to 13.7 by axis, from our DFT code's perturbation theory with r²SCAN. That functional gives this crystal a direct gap of only 0.48 eV, so the permittivity is a rough one, from a coarse k-mesh that avoids the points of high symmetry.", "The remaining notes are on the crystal's structure and ground state.", "With spin–orbit coupling a gap in r²SCAN+rVV10 is usually too narrow, so it needn't be nearer the real one than the gap without."], "caution": "Some of these results are doubtful; see the notes after them.", "values": {"host_band_gap_eV": 0.94, "stable_charges": [0, -1], "transition_levels": [{"charges": "0/-1", "above_valence_band_eV": 0.04, "below_conduction_band_eV": 0.9, "kind": "shallow acceptor"}], "formation_energy_with_fermi_level_at_valence_band_top_eV": {"+1": 1.27, "0": 0.84, "-1": 0.88}, "formation_energy_with_fermi_level_in_mid_gap_eV": 0.41, "growth_for_these_energies": {"favours_the_defect": "most", "chemical_potentials_from_elements_at_0_K_eV": {"Li": -2.13, "Hg": -0.51}, "in_equilibrium_with": ["the phases into which the crystal would decompose, in its place", "elemental Se", "solid CdSe from the Materials Project", "solid Li₂Se from the Materials Project"]}}, "structure": {"cell": {"a": 7.488, "b": 12.97, "c": 7.495, "beta": 109.52}, "sites": [["Hg", "4a", 0, 0.0839, 0], ["Cd", "4a", 0.0005, 0.25, 0.5007], ["Cd", "4a", 0.4986, 0.083, 0.5007], ["Se", "4a", 0.3732, 0.4159, 0.1234], ["Se", "4a", 0.3744, 0.2486, 0.627], ["Se", "4a", 0.3773, 0.0836, 0.127]], "relaxed_in": "r²SCAN+rVV10", "starting_structure": "a calculated one from the Alexandria database"}, "ground_state": {"method": "r²SCAN+rVV10", "program": "our DFT code", "energy_above_hull_meV_per_atom": 12, "magnetic_order": "none"}, "notes_on_the_results": {"notes": ["Aligned by the mean electrostatic potential, HSE06's valence-band top lies 0.25 eV below r²SCAN+rVV10's, and its conduction-band bottom 0.26 eV above r²SCAN+rVV10's, whose gap is 0.42 eV with the supercell's settings. These values leave out spin–orbit coupling, which narrows the ground state's gap by 0.10 eV. Unless it is said below, a deep level stays put while those edges move, so its depth changes by that edge's shift.", "The level (0/−1) is shallow: no deeper state of its hole was found by a search that began in PBEsol, and a hydrogen-like model with a calculated band mass of 0.46 free-electron masses binds it by roughly 0.037 eV. No positive state was found to be stable in the gap (though the crossing (+1/−1) lies only 0.20 eV inside the valence band).", "At a charge of −1, it has 4 Se at 2.54 Å, where Hg had 4 Se at 2.66 Å.", "At a charge of +1 it or the atoms near it can rearrange, but the best such structure that was found misses being stable by 0.43 eV where it comes nearest: it has 4 Se at 2.42 to 2.56 Å, where Hg had 4 Se at 2.66 Å, and lies 0.5 Å off the site, and 2 Se atoms have moved 1.0 Å off their sites.", "These energies put the crystal 12 meV per atom above its competing phases of other formulas, which is within the functional's error, so it is taken as level with them, which narrows the chemical potentials' range or fixes them.", "With the Fermi level less than 0.05 eV below the conduction-band bottom its energy is below zero, so it would form until it had pushed the Fermi level back.", "Places off the site weren't searched at a charge of −1, and so small an ion may lie lower at one. Only the nearest neighbours are listed, so longer bonds may be left out.", "The remaining notes are on the crystal's structure and ground state.", "In r²SCAN+rVV10, a gap as narrow as this crystal's is often half the real one, or less."]}, "run_times": {"this_property": ["Our DFT code, r²SCAN single point, 2 runs (12 atoms): 16 s (3×3×3 k-mesh) and 46 s (5×5×5 k-mesh) on 4 vCPUs (AMD EPYC).", "Our DFT code, r²SCAN single point with band energies (12 atoms, 84 k-points, bands at 136 k-points): 34 s on 16 vCPUs (AMD EPYC).", "Our DFT code, r²SCAN single point with band energies, 2 runs (12 atoms): 28 s (63 k-points, bands at 4 k-points) and 34 s (84 k-points, bands at 5 k-points) on 4 vCPUs (AMD EPYC).", "Our DFT code, HSE06 single point (12 atoms, 60 k-points): 2.1 min on 32 vCPUs (AMD EPYC).", "Our DFT code, r²SCAN DFPT permittivity and Born charges with their ground state (12 atoms, 3×3×3 k-mesh): 4.6 min on 16 vCPUs (AMD EPYC).", "Our DFT code, r²SCAN DFPT Γ-point phonons with their ground state (12 atoms, 3×3×3 k-mesh): 34 min on 16 vCPUs (AMD EPYC).", "pydefect, finite-size charge corrections, 7 runs: 2 to 3 s each on 4 vCPUs, summing to 16 s.", "Its runs, timed or not, include those on the perfect crystal, and any on an element, but not those behind its hull of competing phases."]}}